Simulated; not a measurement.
{"formula": "Mg2OSe", "space_group": "Pmmn", "property": "lattice thermal conductivity", "of": {"temperature_K": 600}, "method": {"name": "the phonons' Boltzmann equation with three-phonon, four-phonon and isotope scattering, and wave-like tunnelling between branches, on forces from r²SCAN", "program": "The DFT code, phono3py 4.13 and FourPhonon 1.3, with our own scripts for the force constants", "known_error": "In our test of r²SCAN near 300 K on 7 crystals with such strongly damped phonons, it was typically a factor of 1.4 from the measured value, and mostly too low."}, "notes": ["The crystal is taken as perfectly ordered, and any mixing of its elements on one kind of site, as in a solid solution, would usually lower the conductivity, and greatly if their masses differ widely.", "The conductivity is a mean over directions, for the perfect lattice as it is at 0 K, whether or not that survives to this temperature.", "The force constants were fitted to the forces in 140 randomly displaced supercells, with Born charges found by perturbation theory with r²SCAN.", "The strongest bonds set the cubic forces' share, which says little of a loosely held atom.", "The carriers' medians are weighted by the heat that each mode carries, and that of the free path needn't be the product of the other two. These medians follow whichever modes still carry the heat, so more scattering can raise them.", "The carriers' speed along a direction is only its part that way, and the figures that name no direction are of the mean.", "Branches are counted from the lowest at each wavevector.", "The phonons' mesh has 1,365 wavevectors, and a listed mode's share of the heat is that of all its equivalent wavevectors together. The modes nearest Γ also stand for the longer waves that the mesh misses, so their shares, and those of the lowest frequencies, depend on the mesh. The four-phonon rates are sampled at random, so the lifetime and share of a mode that is scattered mostly that way can be far off.", "Tunnelling between branches is in the conductivity, and is left out of the shares of the heat and of the medians.", "The grains' walls are taken to scatter every phonon. The values by axis within one grain have the bulk crystal's tunnelling.", "An element's sites are numbered in the order in which the structure lists them.", "Wavevectors q are in the reciprocal axes of the conventional cell.", "The remaining notes are on the crystal's structure and ground state.", "The gap in r²SCAN is typically 20 to 30% too narrow, by our tests."], "caution": "Some of these results are doubtful; see the notes after them.", "values": {"conductivity_W_per_m_K": 3.9, "conductivity_by_axis_W_per_m_K": {"a": 3.2, "b": 5.7, "c": 2.8}, "isotopically_pure_conductivity_W_per_m_K": 4.0, "conductivity_in_100_nm_grains_W_per_m_K": 3.2, "conductivity_by_axis_within_one_100_nm_grain_W_per_m_K": {"a": 2.9, "b": 4.8, "c": 2.0}, "frequency_below_which_heat_is_carried_in_100_nm_grains_cm-1": {"50%": 117, "90%": 408}, "percent_of_heat_by_the_lowest_three_branches_in_100_nm_grains": 47, "lattice_thermal_diffusivity_mm2_per_s": 1.5, "isochoric_heat_capacity_MJ_per_m3_K": 2.62, "heat_carriers": {"median_free_path_nm": 5.9, "median_speed_km_per_s": 3.3, "median_lifetime_ps": 2.2, "percent_of_heat_capacity_that_carries_half_the_heat": 2.6}, "heat_carriers_along_the_best_direction": {"median_speed_km_per_s": 3.1, "median_lifetime_ps": 1.4, "percent_of_heat_capacity_that_carries_half_the_heat": 2.8}, "heat_carriers_along_the_worst_direction": {"median_speed_km_per_s": 2.6, "median_lifetime_ps": 4.8, "percent_of_heat_capacity_that_carries_half_the_heat": 0.28}, "frequency_below_which_heat_is_carried_cm-1": {"50%": 94, "90%": 381}, "percent_of_heat_by_frequency_cm-1": {"0 to 50": 26, "50 to 100": 27, "100 to 150": 14, "150 to 200": 6, "200 to 250": 5, "250 to 300": 5, "300 to 350": 4, "350 to 400": 5, "400 to 450": 3, "450 to 500": 3, "over 500": 2}, "percent_of_heat_by_branch": {"1": 22, "2": 19, "3": 16, "4": 4, "5": 4, "6": 2, "7 to 24": 33}, "modes_that_carry_the_most_heat": [{"branch": 1, "at": "q = (0, 1/13, 0)", "equivalent_wavevectors": 2, "frequency_cm-1": 25, "speed_km_per_s": 4.0, "lifetime_ps": 100, "percent_of_heat": 4.7}, {"branch": 2, "at": "q = (0, 0, 1/7)", "equivalent_wavevectors": 2, "frequency_cm-1": 24, "speed_km_per_s": 4.0, "lifetime_ps": 100, "percent_of_heat": 4.4}, {"branch": 3, "at": "q = (0, 1/13, 1/7)", "equivalent_wavevectors": 4, "frequency_cm-1": 57, "speed_km_per_s": 6.3, "lifetime_ps": 11, "percent_of_heat": 2.0}, {"branch": 2, "at": "q = (1/15, 1/13, 0)", "equivalent_wavevectors": 4, "frequency_cm-1": 30, "speed_km_per_s": 3.5, "lifetime_ps": 32, "percent_of_heat": 1.9}, {"branch": 3, "at": "q = (1/15, 0, 0)", "equivalent_wavevectors": 2, "frequency_cm-1": 35, "speed_km_per_s": 5.7, "lifetime_ps": 15, "percent_of_heat": 1.3}, {"branch": 3, "at": "q = (1/15, 0, 1/7)", "equivalent_wavevectors": 4, "frequency_cm-1": 48, "speed_km_per_s": 5.5, "lifetime_ps": 9.4, "percent_of_heat": 1.3}, {"branch": 3, "at": "q = (0, 1/13, 0)", "equivalent_wavevectors": 2, "frequency_cm-1": 44, "speed_km_per_s": 6.6, "lifetime_ps": 9.0, "percent_of_heat": 1.1}, {"branch": 3, "at": "q = (1/15, 1/13, 1/7)", "equivalent_wavevectors": 8, "frequency_cm-1": 68, "speed_km_per_s": 5.8, "lifetime_ps": 3.9, "percent_of_heat": 1.1}], "heat_capacity_weighted_anharmonic_linewidth_percent_of_frequency": 4.7, "cubic_forces_at_classical_thermal_displacements_percent_of_harmonic": 21, "four_phonon_percent_of_heat_carrying_phonons_scattering": 15, "tunnelling_percent_of_conductivity": 12}, "structure": {"origin_choice": 2, "cell": {"a": 3.684, "b": 4.047, "c": 8.092}, "sites": [["Mg", "2a", 0.25, 0.25, 0.1697], ["Mg", "2b", 0.25, 0.75, 0.4538], ["O", "2a", 0.25, 0.25, 0.4237], ["Se", "2a", 0.25, 0.25, 0.8339]], "relaxed_in": "r²SCAN", "starting_structure": "a calculated one from the Alexandria database"}, "ground_state": {"method": "r²SCAN", "program": "dft", "energy_above_hull_meV_per_atom": 71, "magnetic_order": "none"}, "notes_on_the_results": {"notes": ["The conductivity would be 18% higher without four-phonon scattering, and 1% lower in the relaxation-time approximation.", "Our own correction for the longest sound waves, which phono3py's mesh samples poorly, gives 9% of the conductivity.", "Tunnelling isn't calculated again for the mean values without four-phonon scattering, with one isotope of each element and in grains, but is held at 0.45 W/(m K).", "By the fitted force constants, the lowest optical mode at Γ is 100 cm⁻¹, moving the atoms mostly along a, with 70% of its kinetic energy on Se and 29% on Mg (29% on Mg1); and the lowest mode of the waves that double the cell, at q = (0, 0, 1/2), is 56 cm⁻¹, moving the atoms mostly along a, with 76% of its kinetic energy on Se and 23% on Mg (23% on Mg1).", "At 600 K its phonons are strongly damped. Heat then also shifts their frequencies, which is left out, and can change the value by a third or more.", "A separate calculation of its harmonic spectrum, by frozen waves, found no imaginary mode at its own wavevectors."]}, "run_times": {"this_property": ["Drawing of randomly displaced supercells: 2 s on 4 vCPUs (AMD EPYC).", "r²SCAN single point, 144 runs: from 12 s (24 atoms, 12 k-points) to 27 s (40 atoms, 2×2×2 k-mesh) on 4 vCPUs (AMD EPYC), summing to 44 min.", "r²SCAN DFPT permittivity and Born charges with their ground state (8 atoms, 72 k-points, 500-point k-mesh for the density and further k-points of its own for the field's response): 94 s on 4 vCPUs (AMD EPYC).", "phono3py and FourPhonon, phonon Boltzmann transport with three-phonon scattering and randomly sampled four-phonon processes, after a fit of force constants to given forces (8 atoms, 1,365 three-phonon q-points): 4.7 min on 16 vCPUs (AMD EPYC).", "Together these used 4.3 vCPU-hours."]}}